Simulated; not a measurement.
{"formula": "ScHCl2", "space_group": "P6_3/mmc", "property": "relaxed structure and formation energy", "method": {"name": "r²SCAN+rVV10", "program": "dft", "known_error": "On layered crystals in our tests, it missed measured formation enthalpies by 0.08 eV per atom and volumes by 1.9% on average. Its competing phases and elements may have used any of our builds. Put on one zero, their energies agreed within 0.13 meV per atom in nine of ten, but about one magnetic run in fifty ended in another state."}, "notes": ["A learned potential took the relaxation's first steps, and DFT finished it. No distortion of lower symmetry was looked for, except any that an order of spins or orbitals brings, so the crystal may be unstable against one.", "The hull is built from a list of measured and predicted phases of these elements, in the same method. Most of those were relaxed by a learned potential and then loosely by DFT, which in a few left the potential's cell as it was.", "In our tests the cohesive energies of 22 transition metals missed by 0.4 eV per atom on average, and a compound carries its elements' errors in proportion.", "The formation energy leaves out zero-point energy, which matters with so much hydrogen.", "The formation energy is relative to hcp Sc (ferromagnetic in r²SCAN+rVV10, unlike the real metal; the moments lower that metal by about 40 meV per Sc atom), H₂ molecules and Cl₂ molecules.", "Our list of phases has no other structure of this formula, so none was compared.", "The gap of a halide in r²SCAN+rVV10 is typically 25 to 35% too narrow, by our tests."], "structure": {"cell": {"a": 3.464, "c": 12.882}, "sites": [["Sc", "2b", 0, 0, 0.25], ["H", "2c", "1/3", "2/3", 0.25], ["Cl", "4f", "1/3", "2/3", 0.6184]], "relaxed_in": "r²SCAN+rVV10", "before_relaxation": {"source": "a calculated one from the Open Quantum Materials Database", "space_group": "P6_3/mmc", "cell": {"a": 3.475, "c": 13.419}, "sites": [["Sc", "2b", 0, 0, 0.25], ["H", "2c", "1/3", "2/3", 0.25], ["Cl", "4f", "1/3", "2/3", 0.6231]]}}, "values": {"formation_energy_eV_per_atom": -1.904, "energy_above_hull_meV_per_atom": 0, "cohesive_energy_eV_per_atom": 4.2, "band_gap_eV": 3.37, "gap_is_direct": false, "least_direct_gap_eV": 3.4, "density_g_per_cm3": 2.9, "volume_Å3_per_atom": 16.74, "magnetic_order": "none", "dimensions_of_bonding": 2, "is_polar": false, "nearest_neighbours_Å": {"Sc–H": 2.0, "Sc–Cl": 2.62}, "neighbours": {"Sc": "3 H at 2.00 Å and 6 Cl at 2.62 Å", "H": "3 Sc at 2.00 Å", "Cl": "3 Sc at 2.62 Å"}, "shortest_distances_of_other_pairs_Å": {"Sc–Sc": 3.46}, "lowest_mixture_of_other_formulas": [{"formula": "ScCl3", "space_group": "R-3", "share_of_atoms": 0.5, "formation_energy_eV_per_atom": -2.51, "structure_is_from": "the Materials Project"}, {"formula": "ScH2Cl", "space_group": "R-3m", "share_of_atoms": 0.5, "formation_energy_eV_per_atom": -1.285, "structure_is_by_analogy": true}], "energy_above_that_mixture_meV_per_atom": -7}, "notes_on_the_results": {"notes": ["Through its 3 H and 6 Cl, Sc shares faces with 6 Sc.", "The strongest bonds, judged by their lengths, form layers, and the shortest contact between those is Cl–Cl at 3.65 Å.", "The relaxed crystal is itself among the listed phases, one from OQMD.", "No moments survive from a start with parallel spins.", "The band gap is indirect, from Γ to a point near k = (0.08, 0.08, 0). The least direct gap lies at Γ. Here k is in the reciprocal axes of the conventional cell."]}, "run_times": {"relaxation_and_ground_state": ["The learned potential PET-MAD, first guess at the structure, which DFT may not use (8 atoms): 16 s on 4 vCPUs (AMD EPYC).", "r²SCAN+rVV10 single point (8 atoms, 98 k-points, spin-polarised): 9 s on 4 vCPUs (AMD EPYC).", "r²SCAN+rVV10 relaxation (8 atoms, 98 k-points, 7 steps): 10 s on 4 vCPUs (AMD EPYC).", "r²SCAN+rVV10 relaxation (8 atoms, 363 k-points, 2 steps): 4 s on 16 vCPUs (AMD EPYC).", "r²SCAN+rVV10 single point with band energies, 2 runs (8 atoms, 98 k-points): 5 s (bands at 11 k-points) and 9 s (bands at 58 k-points) on 4 vCPUs (AMD EPYC).", "Together these used 4.3 vCPU-minutes."]}}